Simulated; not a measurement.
{"formula": "YSc3O6", "space_group": "P2_1/m", "property": "point defect", "of": {"defect": "N on O's site", "site": ["O", "2e", 0.9243, 0.25, 0.5924]}, "method": {"name": "r²SCAN supercell at one k-point, searched from several starting structures in PBEsol, relaxed in VASP, given its energies by single points in our DFT code, corrected for its size, and set against HSE06's band edges", "program": "VASP 6.6.1 for the supercells' structures, with our DFT code for their energies, our DFT code for the band edges and the permittivity, and pydefect 0.10.1 for the correction", "known_error": "Twenty-four acceptors' levels were 0.26 eV from measured ones on average, and mostly too deep; formation energies were 0.5 eV off for Schottky and Frenkel pairs, nearly all in halides, and a like calculation of neutral oxygen vacancies was 0.8 eV off. All those tests but the oxygen vacancies' had VASP's energies for the supercells, and not our DFT code's. The cells weren't relaxed again in our DFT code, which would usually change the energies only slightly. A capture's relaxation and emission peak are more sensitive to that."}, "notes": ["The remaining notes are on the crystal's structure and ground state.", "The gap in r²SCAN is typically 20 to 30% too narrow, by our tests."], "caution": "Some of these results are doubtful; see the notes after them.", "structure": {"cell": {"a": 8.65, "b": 3.183, "c": 8.791, "beta": 108.04}, "sites": [["Y", "2e", 0.0567, 0.25, 0.1948], ["Sc", "2e", 0.1676, 0.25, 0.5907], ["Sc", "2e", 0.4519, 0.25, 0.3308], ["Sc", "2e", 0.677, 0.25, 0.0091], ["O", "2e", 0.1179, 0.25, 0.9559], ["O", "2e", 0.3975, 0.25, 0.5584], ["O", "2e", 0.465, 0.25, 0.102], ["O", "2e", 0.7219, 0.25, 0.7703], ["O", "2e", 0.7949, 0.25, 0.2573], ["O", "2e", 0.9243, 0.25, 0.5924]], "relaxed_in": "r²SCAN", "starting_structure": "a calculated one from the Alexandria database"}, "values": {"host_band_gap_eV": 4.27, "stable_charges": null, "transition_levels": [{"charges": "+3/+2", "above_valence_band_eV": null, "below_conduction_band_eV": null}, {"charges": "+2/+1", "above_valence_band_eV": null, "below_conduction_band_eV": null}, {"charges": "+1/0", "above_valence_band_eV": null, "below_conduction_band_eV": null}, {"charges": "0/-1", "above_valence_band_eV": 1.85, "below_conduction_band_eV": 2.42}], "formation_energy_with_fermi_level_at_valence_band_top_eV": {"+3": null, "+2": null, "+1": null, "0": 2.18, "-1": 4.04}, "formation_energy_with_fermi_level_in_mid_gap_eV": 1.9, "growth_for_these_energies": {"favours_the_defect": "most", "chemical_potentials_from_elements_at_0_K_eV": {"N": -1.03, "O": -4.21}, "in_equilibrium_with": ["the phases into which the crystal would decompose, in its place", "N₂ gas at 1000 K and 1 bar", "solid Y₃ScO₆ (structure by analogy)", "solid ScN from the Materials Project"]}, "unpaired_electrons": {"+3": null, "+2": null, "+1": null, "0": 1, "-1": 0}, "capture_of_a_carrier": {"charge_before": 0, "captures": "electron", "zero_phonon_line_eV": 2.42, "relaxation_energy_eV": null, "mean_phonon_energy_meV": null, "huang_rhys_factor": null, "classical_barrier_to_nonradiative_capture_eV": null, "emission_peak_if_radiative_eV": null, "emission_width_at_300_K_eV": null}}, "ground_state": {"method": "r²SCAN", "program": "our DFT code", "energy_above_hull_meV_per_atom": 42, "magnetic_order": "none"}, "notes_on_the_results": {"notes": ["Charges from +3 to −1 were calculated, in a supercell of 80 atoms whose images lie 10.2 Å apart. There, at one mean-value k-point, away from Γ, VASP relaxed 16 defect structures with PBEsol, and then, with r²SCAN, the best at each charge that the defect held. A relaxation stops, often at its first step in the second functional, once it is predicted to gain under 4 meV more in the first or 8 meV in the second, and that gain is counted. One that runs out of steps may have up to 50 meV left. The size correction (after Kumagai and Oba) uses a static permittivity of 18 to 22 by axis. Of three sites it is on the one that is lowest at a charge of −1, by 0.24 and 0.24 eV in PBEsol. Its other charges were started only there, and on another site its levels may differ. Of the six sites that O has, only three were calculated.", "Aligned by the mean electrostatic potential, HSE06's valence-band top lies 0.70 eV below r²SCAN's, and its conduction-band bottom 0.37 eV above r²SCAN's, whose gap is 3.20 eV with the supercell's settings. Unless it is said below, a deep level stays put while those edges move, so its depth changes by that edge's shift.", "The formation energies and levels are from single points in our DFT code with r²SCAN, at the same k-point, on the structures that VASP relaxed: the perfect cell's and the defect's at charges of +3, +2, +1, 0 and −1. The elements' energies are our DFT code's too, as the chemical potentials are. The structures, the spins, the orbitals that decide which states count and the relaxation that follows a capture are VASP's. So are r²SCAN's own gap and band edges above, and the energy by which the perfect crystal traps a carrier, which therefore compares only roughly with the energies here.", "At a charge of −1, it has 3 Sc at 2.08 to 2.16 Å and 2 Y at 2.39 Å, where O had 3 Sc at 2.11 to 2.23 Å and 2 Y at 2.42 Å. At a charge of 0, with one unpaired electron and 64% of the atoms' spin on one N, it has 3 Sc at 2.23 to 2.27 Å, 2 Y at 2.41 Å and 1 O at 2.49 Å, where O had 3 Sc at 2.11 to 2.23 Å, 2 Y at 2.42 Å and 1 O at 2.68 Å. At a charge of +1, it has 1 O at 1.54 Å, 2 Sc at 2.33 Å and 2 Y at 2.37 Å, where O had 3 Sc at 2.11 to 2.23 Å and 2 Y at 2.42 Å (of which 1 Sc is now 2.57 Å away), and lies 0.4 Å off the site, and one O atom has moved 0.7 Å towards the defect's site. At a charge of +2, with one unpaired electron and 63% of the atoms' spin on one N, it has 1 O at 1.40 Å, 2 Sc at 2.43 Å and 2 Y at 2.45 Å, where O had 3 Sc at 2.11 to 2.23 Å and 2 Y at 2.42 Å (of which 1 Sc is now 2.80 Å away), and lies 0.6 Å off the site, and one O atom has moved 0.7 Å towards the defect's site. At a charge of +3, with two unpaired electrons and 82% of the atoms' spin on one N and one O, it has 1 O at 1.29 Å and 2 Y at 2.55 Å, where O had 3 Sc at 2.11 to 2.23 Å and 2 Y at 2.42 Å (of which 3 Sc are now 2.50 to 2.99 Å away), and lies 0.8 Å off the site, and one O atom has moved 0.7 Å towards the defect's site.", "These energies put the crystal 42 meV per atom above its competing phases of other formulas, so it is taken as level with them, which narrows the chemical potentials' range or fixes them.", "At a charge of 0 the defect can capture an electron from the conduction-band bottom, which frees 2.42 eV. The energy that the atoms then give to phonons is too sensitive to the small forces that were left on the initial structure, so it isn't given, and nor is what follows from it. Any error in HSE06's gap passes into these energies.", "N₂ and O₂ are taken as no richer than at 1000 K and 1 bar, and all else is at 0 K. With the Fermi level near enough to the valence-band top, or less than 0.23 eV below the conduction-band bottom, its energy is below zero, so it would form until it had pushed the Fermi level back.", "By this method, the last hole at a charge of +3 is bound hardly more deeply, if at all, than one that traps itself in the perfect crystal, which gains 0.32 eV with its self-interaction avoided. So it may belong or pass to the host, and that charge may not be stable. The charge 0 came out stable by no more than this method's error, so it may not be stable at all. Each charge's spin was chosen in PBEsol, at a k-point that splits degenerate levels, so a higher one may be the true one. Only the nearest neighbours are listed, so longer bonds may be left out. HSE06 often makes so wide a gap too narrow, by a few tenths of an eV or, in the widest, by over 2 eV, so levels may lie further from one edge or both than is given, and one just inside the true gap may be missed. The edges' error also passes into the formation energies of charged states, and of those with a shallow or localised carrier.", "With two or more holes, this defect may have a lower structure than the search found, since the atoms around it can then bond or move in more ways than were tried. So the values that this is likeliest to change aren't given, and the others are for the structures that were found."]}, "run_times": {"this_property": ["Our DFT code, r²SCAN single point, 7 runs: from 11 s (20 atoms, 48 k-points) to 53 s (80 atoms, 1 k-point, spin-polarised, charged cell) on 4 vCPUs (Intel Xeon), summing to 3.8 min.", "Our DFT code, HSE06 single point (20 atoms, 30 k-points): 38 s on 16 vCPUs (Intel Xeon).", "Our DFT code, r²SCAN single point with band energies (20 atoms, 84 k-points, bands at 4 k-points): 5 s on 16 vCPUs (AMD EPYC).", "Our DFT code, r²SCAN DFPT Γ-point phonons, permittivity and Born charges with their ground state (20 atoms, 48 k-points, further k-points of its own for the field's response): 5 s on one H100 GPU.", "pydefect, finite-size charge corrections, 19 runs: 2 to 4 s each on 4 vCPUs, summing to 47 s.", "Its runs, timed or not, include those on the perfect crystal, and any on an element, but not those behind its hull of competing phases."]}}